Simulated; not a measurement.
{"formula": "MnB4O7", "space_group": "Cmcm", "property": "magnetic ordering temperature, exchange couplings and magnons", "method": {"name": "r²SCAN+U (U = 1.7 eV on Mn) fit to collinear orders' energies, with a classical Monte Carlo", "program": "The DFT code and UppASD 6.0.2", "known_error": "On oxides and fluorides with a U it was mostly too low, and came within a quarter of the measured ordering temperature for 7 of 9 in our first test but only 1 of 11 in a second, where it gave 0.1 to 2 times the measured one, and it was far too high for a ferromagnetic iodide."}, "notes": ["These values belong to the calculated collinear order, which may well not be the real one, and another order would have others.", "The couplings are from the energies of collinear orders, with the relaxed crystal held. 15 runs were made, in cells of up to 48 atoms. The k-meshes have 24 to 75 points.", "The model leaves out anisotropy, which can hold a collinear order against a small gain.", "The Curie–Weiss temperature is much rougher than an ordering temperature, and can have the wrong sign where couplings compete.", "A coupling's neighbours are the number of such pairs that an atom of its first site has, on average.", "With the same couplings, quantum spins S would have mean-field and Curie–Weiss temperatures (S + 1)/S times as large as these classical ones.", "With a U the couplings and magnons may still be too strong. Classical spins order too low, which can hide that in the temperature.", "The remaining notes are on the crystal's structure and ground state.", "A real form can lie above another if it is made at high pressure or temperature. DFT can also misrank two forms, as r²SCAN puts rutile above anatase, and hcp Co above bcc.", "In our tests on oxides of divalent Mn or Ni, the gap in r²SCAN with a U was mostly too narrow, by up to 1.8 eV.", "r²SCAN+U can choose the wrong magnetic order, or give one to a crystal that really has none."], "caution": "Some of these results are doubtful; see the notes after them.", "structure": {"cell": {"a": 10.888, "b": 6.65, "c": 5.191}, "sites": [["Mn", "4c", 0, 0.2223, 0.25], ["B", "8e", 0.293, 0, 0], ["B", "8g", 0.1194, 0.7966, 0.25], ["O", "4c", 0, 0.9015, 0.25], ["O", "8g", 0.2156, 0.9737, 0.25], ["O", "16h", 0.1331, 0.3222, 0.5234]], "relaxed_in": "r²SCAN+U (U = 1.7 eV on Mn)", "starting_structure": "a calculated one from the Materials Project"}, "values": {"neel_temperature_K": null, "mean_field_temperature_K": null, "curie_weiss_temperature_K": -20, "model_keeps_the_order": false, "magnon_bandwidth_meV": null, "mean_spins_with_what_they_induce_μB": {"Mn": 5.0}, "chief_couplings": [{"pair": "Mn–Mn", "distance_Å": 3.93, "neighbours": 2, "spins": "half opposed", "J_meV": -0.67}, {"pair": "Mn–Mn", "distance_Å": 4.51, "neighbours": 2, "spins": "half opposed", "J_meV": -0.1}, {"pair": "Mn–Mn", "distance_Å": 5.19, "neighbours": 2, "spins": "opposed", "J_meV": -1.78}, {"pair": "Mn–Mn", "distance_Å": 6.04, "neighbours": 4, "spins": "half opposed", "J_meV": 0.0}, {"pair": "Mn–Mn", "distance_Å": 6.38, "neighbours": 4, "spins": "parallel", "J_meV": 0.01}]}, "ground_state": {"method": "r²SCAN+U", "program": "dft", "energy_above_hull_meV_per_atom": 31, "magnetic_order": "antiferromagnetic"}, "notes_on_the_results": {"notes": ["They are fitted to E = −Σ J e·e over pairs of unit vectors, so a positive J favours parallel spins. There are 6 couplings, out to 6.6 Å, which take in those of longer bonds. Of the couplings, 1 is too small to tell from none, and taken as none. The fit misses the energies by 0.00 meV per spin, where those energies span 4.4 meV per spin.", "All of one atom's couplings add up to: Mn +3.61 meV. In such a sum each counts as positive where it favours this order. In the model, parallel spins lie 4.4 meV per spin above this order, with the structure held.", "Cooled in UppASD, the model ends in a spiral or canted state, 0.04 meV per spin below this order. That gain is 2.3% of the cooled state's energy. In that state the Mn–Mn pairs at 3.93 Å that are parallel in this order have a mean cosine of −0.12, and the Mn–Mn pairs at 3.93 Å that are opposed in this order have a mean cosine of −0.12.", "In a classical Monte Carlo (UppASD) the cooled state orders at 2.4 K, against 14 K in mean field. Since that state isn't the collinear order that was calculated, neither of its temperatures is given as a value. In two directions or three the order has next to no stiffness against a slow twist, since its couplings are weak there, or cancel. The Monte Carlo's figure then rests on what little holds the order together, and on the shape of the sample that was simulated, so it isn't given as a value. Whether and where the real crystal orders would also depend on quantum fluctuations and on the anisotropy, which is left out.", "The remaining notes are on the crystal's structure and ground state.", "The crystal lies 31 meV per atom above another structure of this formula, one from the Materials Project in space group Pbca."]}, "run_times": {"this_property": ["r²SCAN+U single point, 13 runs (48 atoms, spin-polarised): from 8 s (36 k-points) to 48 s (32 k-points) on 16 vCPUs, summing to 4.4 min.", "r²SCAN+U single point, 2 runs (24 atoms, 75 k-points, spin-polarised): 17 to 27 s each on 4 vCPUs (AMD EPYC).", "UppASD, classical Heisenberg Monte Carlo temperature scan with the model's ground state (4 spins and 28 couplings per cell, supercells of some thousands of spins): 22 s on 16 vCPUs (AMD EPYC).", "Together these used 80 vCPU-minutes."]}}